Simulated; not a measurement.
{"property": "hyperfine couplings of a paramagnetic defect, as ESR and ENDOR would see them", "host": "zinc-blende GaP", "formula": "GaP", "defect": "P on a site of Ga", "symbol": "P_Ga", "charge": -1, "spin_S": "1/2", "method": "Every coupling is calculated by DFT, and not measured, in the plane-wave PAW program VASP 6.6.1 (a patched build), with the tensors as in Szász, Hornos, Marsman and Gali (Phys. Rev. B 88, 075202). Each is under its method's name: the screened hybrid HSE06; DD-PBE0, an unscreened hybrid with a share of 1/ε∞ = 0.107 of exact exchange (with ε∞ from r²SCAN in our DFT code); the meta-GGA r²SCAN; or the GGA PBEsol. With less exact exchange a trapped carrier tends to spread further. The cell has 216 sites, on r²SCAN's lattice from our DFT code, with one mean-value k-point, a cutoff of 280 eV and the PAW files Ga_GW and P_GW. The starting structure and the spin came from an earlier search over sites, shapes and spins, in r²SCAN and HSE06 in our DFT code. HSE06 relaxed it at that spin, aiming at forces under 0.05 eV/Å. Each method was then made self-consistent at that one structure and spin, from HSE06's orbitals. To show the one k-point's error, which is probably smaller in the hybrids, PBEsol was also run on a 2×2×2 Monkhorst–Pack mesh. It leaves out the frozen core's polarisation at Ga and P. No quadrupole coupling is given for Ga, as the field gradient there depends too much on the PAW file or on spin–orbit coupling. The calculation is scalar-relativistic, with no spin–orbit coupling, and so has no g shift and no orbital term. It has no vibrations either. Nuclear spins, moments and abundances are from EasySpin's table, after Stone (IAEA INDC(NDS)-0658 and 0650).", "lab_check": "For nuclei other than transition-metal guests' own, the method passed its check against 73 measured couplings of 45 centres: HSE06's median error in a coupling's size was 7%, with 65 within 30%. DD-PBE0's was 7%, r²SCAN's 10% and PBEsol's 19%. HSE06's median error in 16 measured quadrupole couplings' sizes was 8%, and 58 of 71 centres had the point group of their source's model. Signs weren't checked, and many of the measured values were read from abstracts or from others' tables. Another 8 measured centres have no finished calculation.", "known_error": "In tests in HSE06 on a few centres, the largest coupling of the atom with the most spin changed by up to 7% in a cell twice as large (5 centres, in SiC, AlN, Si₃N₄ and HfO₂), by up to 3% with a higher cutoff and finer grids (9 centres), and by under 1% when relaxed further (10). In the first two of those tests, weaker couplings changed by up to 11% and 6%. All of those were at the Γ point. For five more centres in smaller cells of InGaZnO₄, In₂O₃ and ZnO, three of them at a mean-value point, the higher cutoff and finer grids changed none by over 4%. In narrower gaps the spin reaches further, and the errors are larger: for Se⁺ in Si, in PBEsol, 512 sites on a mesh changed the nearest Si's coupling by about 20%, and a weaker one by over a factor of two. Each PAW file was tested on a few small radicals or free ions, against all-electron X2C in PySCF in the same functional, with the coupling's operator by our own code. Each isotope below has VASP's error in a for the worst test with s-like spin, and for the worst with pure p or d spin, whose a comes from polarisation alone, where there was such a test. Those errors are percentages of the all-electron HSE06 value, and a positive one lies on the side away from zero. With p or d spin, much of r²SCAN's and PBEsol's difference from HSE06 in a is this error in the core's treatment, so b and the atoms' spins compare the functionals more fairly. The field gradients weren't tested in that way. Quadrupole couplings of B, Zn, Ga, Ge and In may be somewhat off. Searching 47 defects again, with three times the random moves, found a state that was over 0.1 eV lower at 5 of their 154 stable charges (3%), all in oxides.", "definitions": "Couplings are for H = S·A·I, with the state's whole spin S, and include the sign of the isotope's magnetic moment. The isotropic part a is the contact term. The axial part b is half of the dipolar principal value of largest size, so an axial tensor has a + 2b along its axis and a − b across it. At g = 2, 28.0 MHz splits a line by 1 mT. Vzz is the electric field gradient's principal value of largest size, and η is |Vxx − Vyy|/|Vzz|. In the methods other than HSE06, b and Vzz are from the principal values whose axes lie nearest to HSE06's. An atom's spin is the net spin, in electrons, of all the space that is nearer to it than to any other atom, so a vacancy's is shared among its neighbours. The parts by angular momentum are those within its PAW sphere, which misses much of a diffuse orbital and can take in some of a neighbour's. Places are in Å from the defect's middle. They and the axes are in the Cartesian frame of the primitive cell below. A small v is a vacancy.", "structure_in_HSE06": {"in_words": "One P lies between the sites, with 3 P at 2.29 to 2.30 Å. A 4-fold site of Ga is empty, 1.01 Å from the P. A host's atom between the sites, with an empty site beside it, has sometimes just swung aside, with its bonds whole.", "atoms_as_element_x_y_z_spin": ["P 0.29 -0.29 0.29 0.28", "P -1.55 1.55 -1.55 0.02", "P -1.68 -1.11 1.11 0.14", "P 1.11 -1.13 -1.69 0.14", "P 1.11 1.69 1.12 0.14", "Ga 2.45 -2.45 -0.29 0.01", "Ga 2.45 0.30 2.45 0.01", "Ga -0.29 -2.46 2.46 0.01"]}, "spin_on_all_atoms_by_element": {"HSE06": {"Ga": 0.14, "P": 0.86}, "DD-PBE0": {"Ga": 0.16, "P": 0.84}, "r²SCAN": {"Ga": 0.13, "P": 0.87}, "PBEsol": {"Ga": 0.19, "P": 0.81}, "PBEsol on the mesh": {"Ga": 0.19, "P": 0.81}}, "isotopes": {"³¹P": {"I": "1/2", "γ/2π_MHz/T": 17.251, "natural_abundance_percent": 100.0, "tests_on_radicals": {"with s-like spin": {"all_electron_a_in_HSE06_MHz": 1159, "VASP's_error_percent": {"HSE06": 2, "r²SCAN": -4, "PBEsol": 3}}, "with pure p spin": {"all_electron_a_in_HSE06_MHz": 131, "VASP's_error_percent": {"HSE06": 14, "r²SCAN": -21, "PBEsol": 31}}, "VASP's_error_in_b_in_HSE06_percent": -1}}, "⁶⁹Ga": {"I": "3/2", "γ/2π_MHz/T": 10.248, "Q_barn": 0.171, "natural_abundance_percent": 60.108, "tests_on_radicals": {"with s-like spin": {"all_electron_a_in_HSE06_MHz": 1783, "VASP's_error_percent": {"HSE06": 1, "r²SCAN": -4, "PBEsol": 1}}, "with pure p spin": {"all_electron_a_in_HSE06_MHz": -310, "VASP's_error_percent": {"HSE06": 6, "r²SCAN": 39, "PBEsol": 2}}, "VASP's_error_in_b_in_HSE06_percent": 3}}}, "about_the_shells": "No symmetry was imposed on the runs. The approximate point group has those of the crystal's operations that keep the nearby atoms within 0.07 Å (0.2 Å in a flexible network, if its bonds match), and the main spins and their couplings within 15%, in HSE06 or on a mesh if one was run. Spins and tensors are averaged over it, since the supercell and its k-point often have less symmetry than the defect. Where they split like nuclei by more than that, the group found is too low. A shell is the nuclei of one element that lie about as far from the defect's middle and whose principal values match within about 5% of the largest, by symmetry or by chance. Its values are their mean, and its place, neighbours and axis are those of one of them. Only the defect's own atoms, those with the most spin and the most strongly coupled are given, and none that lies nearly as close to the defect's image in the next cell. The values are for one frozen structure, whose spin can be gathered on fewer atoms than ESR finds. A real centre that hops or tunnels between like distortions shows their average, and one on another of the host's sites may differ.", "approximate_point_group": "C3v", "shells": [{"nucleus": "³¹P", "count": 1, "role": "the defect's own and the one with the most spin in HSE06", "place_Å": "0.29 -0.29 0.29", "neighbours": "3 P at 2.29 to 2.30 Å", "spin_on_each_atom": {"HSE06": 0.285, "DD-PBE0": 0.282, "r²SCAN": 0.297, "PBEsol": 0.266, "PBEsol on the mesh": 0.244}, "spin_in_its_sphere_in_HSE06": {"s": 0.092, "p": 0.12, "d": 0.004}, "isotropic_a_MHz": {"HSE06": 1996, "DD-PBE0": 1785, "r²SCAN": 1848, "PBEsol": 1522, "PBEsol on the mesh": 1634}, "axial_b_MHz": {"HSE06": 100, "DD-PBE0": 95.6, "r²SCAN": 103, "PBEsol": 85.4, "PBEsol on the mesh": 73.9}, "principal_values_in_HSE06_MHz": [2196, 1895, 1895], "axis_of_b_in_HSE06": "0.58 -0.58 0.58"}, {"nucleus": "³¹P", "count": 3, "place_Å": "-1.68 -1.11 1.11", "from_the_nearest_atom_with_the_most_spin_Å": 2.29, "neighbours": "1 P at 2.29 Å and 3 Ga at 2.35 to 2.36 Å", "spin_on_each_atom": {"HSE06": 0.137, "DD-PBE0": 0.127, "r²SCAN": 0.131, "PBEsol": 0.109, "PBEsol on the mesh": 0.119}, "spin_in_its_sphere_in_HSE06": {"s": 0.011, "p": 0.061, "d": 0.003}, "isotropic_a_MHz": {"HSE06": 211, "DD-PBE0": 177, "r²SCAN": 195, "PBEsol": 140, "PBEsol on the mesh": 154}, "axial_b_MHz": {"HSE06": 39.5, "DD-PBE0": 36.6, "r²SCAN": 36.8, "PBEsol": 30.9, "PBEsol on the mesh": 34.4}, "principal_values_in_HSE06_MHz": [290, 172, 171], "axis_of_b_in_HSE06": "-0.51 -0.61 0.61"}, {"nucleus": "⁶⁹Ga", "count": 6, "place_Å": "5.16 5.74 -0.29", "from_the_nearest_atom_with_the_most_spin_Å": 7.77, "neighbours": "4 P at 2.36 Å", "spin_on_each_atom": {"HSE06": 0.006, "DD-PBE0": 0.006, "r²SCAN": 0.006, "PBEsol": 0.007, "PBEsol on the mesh": 0.006}, "spin_in_its_sphere_in_HSE06": {"s": 0.003, "p": 0.002}, "isotropic_a_MHz": {"HSE06": 44.7, "DD-PBE0": 50.2, "r²SCAN": 48.4, "PBEsol": 60.9, "PBEsol on the mesh": 49.4}, "axial_b_MHz": {"HSE06": 1.08, "DD-PBE0": 1.07, "r²SCAN": 1.12, "PBEsol": 1.06, "PBEsol on the mesh": 0.98}, "principal_values_in_HSE06_MHz": [46.9, 43.8, 43.5], "axis_of_b_in_HSE06": "-0.29 -0.44 0.85"}, {"nucleus": "³¹P", "count": 1, "place_Å": "-1.55 1.55 -1.55", "from_the_nearest_atom_with_the_most_spin_Å": 3.2, "neighbours": "3 Ga at 2.32 Å", "spin_on_each_atom": {"HSE06": 0.024, "DD-PBE0": 0.025, "r²SCAN": 0.026, "PBEsol": 0.029, "PBEsol on the mesh": 0.019}, "spin_in_its_sphere_in_HSE06": {"s": 0.001, "p": 0.006, "d": 0.001}, "isotropic_a_MHz": {"HSE06": 29.0, "DD-PBE0": 29.2, "r²SCAN": 41.0, "PBEsol": 22.9, "PBEsol on the mesh": 20.1}, "axial_b_MHz": {"PBEsol": 6.57, "PBEsol on the mesh": 3.2}, "principal_values_in_HSE06_MHz": [38.0, 24.6, 24.6], "axis_of_b_in_HSE06": "0.58 -0.58 0.58"}, {"nucleus": "⁶⁹Ga", "count": 3, "place_Å": "2.45 0.30 2.45", "from_the_nearest_atom_with_the_most_spin_Å": 3.11, "neighbours": "4 P at 2.35 to 2.37 Å", "spin_on_each_atom": {"HSE06": 0.005, "DD-PBE0": 0.007, "r²SCAN": 0.004, "PBEsol": 0.009, "PBEsol on the mesh": 0.008}, "spin_in_its_sphere_in_HSE06": {"s": -0.002, "p": -0.005, "d": 0.006}, "isotropic_a_MHz": {"HSE06": -21.5, "DD-PBE0": -16.8, "r²SCAN": -20.2, "PBEsol": -12.3, "PBEsol on the mesh": -11.6}, "axial_b_MHz": {"HSE06": -1.66, "DD-PBE0": -1.36, "r²SCAN": -1.83, "PBEsol": -0.89, "PBEsol on the mesh": -0.94}, "principal_values_in_HSE06_MHz": [-24.9, -20.9, -18.8], "axis_of_b_in_HSE06": "0.65 -0.40 0.65"}, {"nucleus": "⁶⁹Ga", "count": 3, "caution": "Some of these results are doubtful; see the notes after them.", "place_Å": "5.18 -5.18 -0.29", "from_the_nearest_atom_with_the_most_spin_Å": 6.93, "neighbours": "4 P at 2.35 to 2.36 Å", "spin_on_each_atom": {"HSE06": 0.004, "DD-PBE0": 0.004, "r²SCAN": 0.004, "PBEsol": 0.005, "PBEsol on the mesh": 0.006}, "spin_in_its_sphere_in_HSE06": {"s": 0.001, "p": 0.002}, "isotropic_a_MHz": {"HSE06": 22.0, "DD-PBE0": 24.3, "r²SCAN": 23.5, "PBEsol": 27.8, "PBEsol on the mesh": 43.7}, "axial_b_MHz": {"HSE06": 1.03, "DD-PBE0": 1.08, "r²SCAN": 1.1, "PBEsol": 1.16, "PBEsol on the mesh": 1.05}, "principal_values_in_HSE06_MHz": [24.0, 21.0, 20.9], "axis_of_b_in_HSE06": "0.53 -0.53 0.67", "notes_on_the_results": {"caution": ["Between the one k-point and the mesh, PBEsol differs by over a third in this shell's largest hyperfine coupling, so every method is rough there."]}}, {"nucleus": "⁶⁹Ga", "count": 6, "place_Å": "-3.03 0.32 2.41", "from_the_nearest_atom_with_the_most_spin_Å": 3.99, "neighbours": "4 P at 2.35 to 2.37 Å", "spin_on_each_atom": {"HSE06": 0.008, "DD-PBE0": 0.008, "r²SCAN": 0.006, "PBEsol": 0.008, "PBEsol on the mesh": 0.008}, "spin_in_its_sphere_in_HSE06": {"s": -0.001, "p": -0.002, "d": 0.005}, "isotropic_a_MHz": {"HSE06": -14.1, "DD-PBE0": -11.0, "r²SCAN": -15.8, "PBEsol": -8.01, "PBEsol on the mesh": -9.0}, "axial_b_MHz": {"HSE06": 1.13, "DD-PBE0": 1.07, "r²SCAN": 1.24, "PBEsol": 0.96, "PBEsol on the mesh": 0.92}, "principal_values_in_HSE06_MHz": [-16.2, -14.2, -11.8]}, {"nucleus": "⁶⁹Ga", "count": 3, "place_Å": "-2.97 0.38 -2.97", "from_the_nearest_atom_with_the_most_spin_Å": 4.66, "neighbours": "4 P at 2.32 to 2.38 Å", "spin_on_each_atom": {"HSE06": 0.002, "DD-PBE0": 0.003, "r²SCAN": 0.002, "PBEsol": 0.003, "PBEsol on the mesh": 0.003}, "spin_in_its_sphere_in_HSE06": {"d": 0.001}, "isotropic_a_MHz": {"PBEsol": -4.72, "PBEsol on the mesh": 0.76}, "axial_b_MHz": {"HSE06": 0.31, "DD-PBE0": 0.32, "r²SCAN": 0.38, "PBEsol": 0.33, "PBEsol on the mesh": 0.34}, "principal_values_in_HSE06_MHz": [-4.83, -4.66, -3.81], "axis_of_b_in_HSE06": "-0.20 0.96 -0.20"}], "agreement_between_methods": {"about": "Each is against HSE06. The overlap is 1 − Σ|s − s′|/Σ(|s| + |s′|) over all atoms, and is 1 where their spins are the same. The counts and the mean are over the shells above that have a principal value of 5 MHz or more in HSE06, and the mean is of the changes' sizes, in the principal value whose axis lies nearest to that of HSE06's largest.", "DD-PBE0": {"overlap_of_the_atoms'_spins": 0.97, "shells_with_the_same_sign_of_a": "7 of 7", "same_strongest_shell": true, "mean_change_in_the_largest_principal_value_percent": 13}, "r²SCAN": {"overlap_of_the_atoms'_spins": 0.96, "shells_with_the_same_sign_of_a": "7 of 7", "same_strongest_shell": true, "mean_change_in_the_largest_principal_value_percent": 12}, "PBEsol": {"overlap_of_the_atoms'_spins": 0.9, "shells_with_the_same_sign_of_a": "7 of 7", "same_strongest_shell": true, "mean_change_in_the_largest_principal_value_percent": 29}}, "host_crystal": {"space_group": "F-43m", "primitive_cell_Å": ["2.7260 -2.7260 0.0000", "-2.7260 0.0000 -2.7260", "2.7260 2.7260 0.0000"], "supercell_matrix": [[-3, -6, -3], [-3, 0, 3], [-3, 0, -3]], "nearest_image_Å": 16.4}, "run_times": ["a rough start in PBEsol or PBEsol+U, an HSE06 relaxation, and the couplings in HSE06 and then in the three other methods, and in PBEsol on a mesh, in VASP (216 atoms): 4,287 s on 32 vCPUs (Intel Xeon)."]}